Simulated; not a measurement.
{"formula": "Sc3Cu2Ga7", "space_group": "R-3m", "property": "Bader charges", "method": {"name": "r²SCAN, with Bader's analysis of the density", "program": "our DFT code", "known_error": "In our tests on over 100 crystals, our DFT code's and VASP's mean charges of an element differed by 0.01 e in the median, and by about 0.3 e at most, in perchlorates, where our DFT code's match a calculation with all the electrons."}, "notes": ["Sites are numbered by element in the order of the structure's list, and are given only where an element's atoms differ by 0.05 e or more.", "A Bader charge is not an oxidation state: in a salt it's usually smaller, and in an alloy it also counts how the atoms share the space.", "Our own script averages the atoms' charges, and gives any maximum of the density on a bond between two like atoms of a non-metal or metalloid to those atoms.", "Electrons between the atoms, as in an electride, count as an atom's unless the density has a maximum there."], "structure": {"cell": {"a": 5.254, "c": 24.443}, "sites": [["Sc", "3a", 0, 0, 0], ["Sc", "6c", 0, 0, 0.1427], ["Cu", "6c", 0, 0, 0.3362], ["Ga", "3b", 0, 0, 0.5], ["Ga", "18h", 0.162, 0.838, 0.2521]], "relaxed_in": "r²SCAN", "starting_structure": "a calculated one from the Alexandria database"}, "values": {"mean_charges_e": {"Sc": 1.42, "Cu": -0.46, "Ga": -0.48}, "charges_of_unlike_sites_e": {"Sc1": 1.51, "Sc2": 1.38}, "mean_basin_volumes_Å3": {"Sc": 12.7, "Cu": 15.1, "Ga": 18.1}}, "ground_state": {"method": "r²SCAN", "program": "our DFT code", "energy_above_hull_meV_per_atom": 69, "magnetic_order": "none"}, "run_times": {"this_property": ["Our DFT code, r²SCAN single point with Bader charges (12 atoms, 500 k-points): 70 s on 4 vCPUs (Intel Xeon)."]}}